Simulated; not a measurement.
{"formula": "ScHf2Rh3", "space_group": "P4/mmm", "property": "electric field gradients and quadrupole couplings", "method": {"name": "r²SCAN", "program": "dft", "known_error": "In our tests on 74 crystals, 83 quadrupole couplings of various elements lay typically 10% from the measured ones, and within 25% four times in five, though small ones can be far off."}, "notes": ["The gradients are for atoms at rest. Vzz is the tensor's principal value of largest size. A coupling is the size of eQVzz/h, for the isotope's tabulated quadrupole moment Q (Stone, IAEA, INDC(NDS)-0833, 2021). A site's number counts its element's sites in the structure's order.", "Spin–orbit coupling is left out, which can move the gradients at and beside Hf. In our tests it moved some heavy elements' by next to nothing, and Bi's in Bi₂Se₃ by over half."], "caution": "Some of these results are doubtful; see the notes after them.", "values": {"sites": {"Sc": {"Vzz_1e21_V_per_m2": -0.79, "asymmetry": 0.0, "Vzz_axis": "along c", "isotope": "45Sc", "quadrupole_coupling_size_MHz": 4.23, "highest_NQR_line_MHz": 0.906}, "Hf": {"Vzz_1e21_V_per_m2": -1.33, "asymmetry": 0.0, "isotope": "177Hf", "quadrupole_coupling_size_MHz": 108, "highest_NQR_line_MHz": 23.1}, "Rh1": {"Vzz_1e21_V_per_m2": null}, "Rh2": {"Vzz_1e21_V_per_m2": 0.87, "asymmetry": 0.0}}}, "structure": {"cell": {"a": 3.206, "c": 9.969}, "sites": [["Sc", "1a", 0, 0, 0], ["Hf", "2g", 0, 0, 0.3315], ["Rh", "1d", 0.5, 0.5, 0.5], ["Rh", "2h", 0.5, 0.5, 0.1713]], "relaxed_in": "r²SCAN", "starting_structure": "a calculated one from the Alexandria database"}, "ground_state": {"method": "r²SCAN", "program": "dft", "energy_above_hull_meV_per_atom": 36, "magnetic_order": "none"}, "notes_on_the_results": {"notes": ["In 10²¹ V/m², Vzz comes out as −0.42 (asymmetry 0.00) at Rh1. That isn't given as a value, since it changes much with the k-points.", "At Hf and Rh2, a coarser mesh of k-points may change the gradient by up to a quarter, or by 0.04 × 10²¹ V/m² where it is small."]}, "run_times": {"this_property": ["r²SCAN single point with electric field gradients (6 atoms, 3,888 k-points): 15 s on 16 vCPUs (AMD EPYC).", "r²SCAN single point with electric field gradients (6 atoms, 1,800 k-points): 26 s on 4 vCPUs (AMD EPYC).", "Together these used 5.7 vCPU-minutes."]}}